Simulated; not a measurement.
{"formula": "PtAl", "space_group": "P2_13", "property": "relaxed structure and ground state", "method": {"name": "r²SCAN", "program": "ABINIT 10.8.3", "in_general": "The crystal is relaxed with density functional theory in ABINIT, a plane-wave PAW code, using r²SCAN, a meta-GGA functional, with spin. DFT starts from a learned potential's guess (PET-MAD or PET-OMat) where that lies near the starting structure, and from the starting structure too where the guess goes far. A few collinear magnetic orders are tried wherever a moment survives, and the relaxation keeps the starting symmetry unless such an order lowers it. All this is at 0 K, for perfectly ordered crystals, without zero-point energy, spin–orbit coupling, a Hubbard U or long-range dispersion forces. ABINIT's PAW files are the JTH set, which was made with PBE."}, "structure": {"cell": {"a": 4.884}, "sites": [["Pt", "4a", 0.0949, 0.0949, 0.0949], ["Al", "4a", 0.4059, 0.4059, 0.4059]], "relaxed_in": "r²SCAN", "starting_structure": "a calculated one from the Materials Project", "before_relaxation": {"space_group": "P2_13", "cell": {"a": 4.879}, "sites": [["Pt", "4a", 0.0949, 0.0949, 0.0949], ["Al", "4a", 0.406, 0.406, 0.406]]}}, "values": {"volume_Å3_per_atom": 14.56, "density_g_per_cm3": 12.66, "formation_energy_eV_per_atom": -1.116, "band_gap_eV": 0.0, "magnetic_order": "none"}, "notes_on_the_results": {"notes": ["Relaxed PtAl: space group P2_13, 8 atoms in the primitive cell, 14.56 Å³ per atom, 12.66 g/cm³", "Neighbours: Pt has 7 Al (6 at 2.61 and 1 at 2.63 Å) and 6 Pt at 3.02 Å. Al has 7 Pt (6 at 2.61 and 1 at 2.63 Å) and 6 Al at 3.02 Å.", "Formation energy: −1.116 eV per atom, from fcc Pt (space group Fm-3m) and fcc Al (space group Fm-3m).", "Magnetism: no moments. No lower state came from starting with parallel spins.", "Band gap (r²SCAN): none, so it is a metal. Its electrons could fill whole bands, but these overlap the next by at least 1.21 eV. The density of states at the Fermi level, averaged over about 0.1 eV, is 0.15 per eV per atom."]}, "run_times": {"this_calculation": ["ABINIT, r²SCAN single point, 4 runs (8 atoms): from 57 s (250 k-points, light settings) to 1.9 min (250 k-points, spin-polarised, light settings) on 16 vCPUs, summing to 5.4 min.", "The learned potential PET-OMat, finite-difference Hessian to precondition DFT's relaxation (8 atoms): 9 s on 4 vCPUs (AMD EPYC).", "ABINIT, r²SCAN relaxation (8 atoms, 250 k-points, 2 steps): 1.7 min on 16 vCPUs (Intel Xeon).", "ABINIT, r²SCAN single point with band energies (8 atoms, 432 k-points, bands at 69 k-points): 2.1 min on 16 vCPUs (Intel Xeon).", "Together these used 2.5 vCPU-hours."]}}